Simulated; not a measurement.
{"formula": "BaGa4Se7", "space_group": "Pc", "property": "relaxed structure and ground state", "method": {"name": "HSEsol", "program": "dft", "in_general": "The crystal is relaxed with density functional theory in a plane-wave PAW code, using HSEsol, a hybrid of PBEsol with a quarter of exact exchange at short range, with spin. DFT starts from a learned potential's guess (PET-MAD or PET-OMat) where that lies near the starting structure, and from the starting structure too where the guess goes far. A few collinear magnetic orders are tried wherever a moment survives, and the relaxation keeps the starting symmetry unless such an order lowers it. All this is at 0 K, for perfectly ordered crystals, without zero-point energy, spin–orbit coupling, a Hubbard U or long-range dispersion forces. Here r²SCAN relaxes each crystal first and searches its magnetic orders. HSEsol then relaxes it again on a coarser k-mesh, and its energy is corrected to the usual mesh by the change that r²SCAN shows between the two. In HSE06, where we tested it, that leaves an error of about 2 meV per atom in an insulator, and up to 20 in a metal. Where both functionals give a crystal no moments and a gap of over 0.15 eV, and r²SCAN shows that the coarser mesh displaces its structure, that is corrected in the same way.", "caveats": ["HSEsol keeps HSE06's screening length, which HSE06's authors chose partly by its agreement with 13 solids' measured band gaps, and this crystal may have been among them."]}, "values": {"volume_Å3_per_atom": 25.96, "density_g_per_cm3": 5.17, "formation_energy_eV_per_atom": -1.021, "band_gap_eV": 2.57, "least_direct_gap_eV": 2.57, "magnetic_order": "none"}, "structure": {"cell": {"a": 7.602, "b": 6.5, "c": 14.698, "beta": 120.92}, "sites": [["Ba", "2a", 0, 0.138, 0], ["Ga", "2a", 0.0736, 0.3522, 0.3196], ["Ga", "2a", 0.3304, 0.1276, 0.8238], ["Ga", "2a", 0.5556, 0.3443, 0.3038], ["Ga", "2a", 0.5665, 0.4808, 0.0452], ["Se", "2a", 0.2365, 0.4073, 0.5039], ["Se", "2a", 0.2362, 0.4702, 0.7378], ["Se", "2a", 0.464, 0.0176, 0.2228], ["Se", "2a", 0.5674, 0.125, 0.0088], ["Se", "2a", 0.7462, 0.4652, 0.7389], ["Se", "2a", 0.7811, 0.3611, 0.4897], ["Se", "2a", 0.999, -0.0029, 0.7717]], "relaxed_in": "HSEsol", "starting_structure": "a measured one from the Crystallography Open Database", "before_relaxation": {"space_group": "Pc", "cell": {"a": 7.625, "b": 6.511, "c": 14.702, "beta": 121.24}, "sites": [["Ba", "2a", 0, 0.1465, 0], ["Ga", "2a", 0.0712, 0.3417, 0.3184], ["Ga", "2a", 0.3265, 0.1368, 0.8212], ["Ga", "2a", 0.5567, 0.3341, 0.3055], ["Ga", "2a", 0.5639, 0.4928, 0.0464], ["Se", "2a", 0.2354, 0.3901, 0.5042], ["Se", "2a", 0.2345, 0.4822, 0.7367], ["Se", "2a", 0.4666, 0.008, 0.2231], ["Se", "2a", 0.558, 0.1367, 0.0075], ["Se", "2a", 0.747, 0.4693, 0.7423], ["Se", "2a", 0.7815, 0.3494, 0.4932], ["Se", "2a", 0.9936, 0.0052, 0.7657]]}}, "measured": ["Measured at 93 K: a = 7.625 Å, b = 6.511 Å, c = 14.702 Å and β = 121.24° (Yao et al., Inorganic Chemistry, 2010; COD 4316718). The relaxed volume is 0.2% smaller. In the measured cell, the relaxed fractional coordinates put every atom within 0.12 Å of its measured place."], "notes_on_the_results": {"notes": ["Relaxed BaGa₄Se₇: space group Pc, 24 atoms in the primitive cell, 25.96 Å³ per atom, 5.17 g/cm³", "Neighbours: Ba has 12 Se at 3.36 to 4.25 Å [BaSe₁₂ anticuboctahedron; 1 more Se at 4.96 Å]. Ga1, Ga2, Ga3 and Ga4 have 4 Se at 2.36 to 2.48 Å [GaSe₄ tetrahedron, angles 98 to 127°]. Se1, Se3, Se4 and Se7 have 2 Ga at 2.36 to 2.38 Å (99 to 102° apart) and 2 Ba (1 at 3.36 to 3.47 and 1 at 3.96 to 4.25 Å). Se2 and Se5 have 3 Ga at 2.42 to 2.48 Å and 1 Ba at 3.92 to 3.93 Å. Se6 has 2 Ga at 2.37 and 2.40 Å (101° apart) and 2 Ba at 3.61 and 3.62 Å. The shortest Ga–Ga distance is 3.60 Å.", "Formation energy: −1.021 eV per atom, from bcc Ba (space group Im-3m), α-Ga (space group Cmce) and trigonal Se (space group P3_121).", "Magnetism: no moments.", "r²SCAN had relaxed the crystal to 26.92 Å³ per atom.", "Band gap (HSEsol): 2.57 eV, direct, at Γ. On this structure r²SCAN's gap is 2.21 eV, and direct."]}, "run_times": {"this_calculation": ["The learned potential PET-MAD, first guess at the structure, which DFT may not use (24 atoms): 13 s on 4 vCPUs (AMD EPYC).", "r²SCAN single point, 3 runs (24 atoms): from 32 s (18 k-points, spin-polarised) to 69 s (64 k-points) on 16 vCPUs, summing to 2.2 min.", "r²SCAN single point (24 atoms, 8 k-points): 15 s on 4 vCPUs (AMD EPYC).", "r²SCAN relaxation (24 atoms, 18 k-points, 7 steps): 37 s on 16 vCPUs (AMD EPYC).", "HSEsol relaxation (24 atoms, 8 k-points, 5 steps): 34 min on 16 vCPUs (Intel Xeon).", "r²SCAN single point with band energies, 3 runs (24 atoms, 18 k-points): from 15 s (bands at 13 k-points) to 30 s (bands at 55 k-points) on 16 vCPUs, summing to 65 s.", "HSEsol single point with band energies (24 atoms, 18 k-points, bands at 3 k-points): 3.8 min on 32 vCPUs (AMD EPYC).", "Together these used 12 vCPU-hours."]}}